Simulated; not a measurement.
{"material": "amorphous SiO₂/largely crystalline HfO₂ with an oxide layer of 50% Be and 50% Ti", "family": "dipole layers between amorphous silica and largely crystalline hafnia", "design": {"dopant": "Ti", "codopant": "Be", "share": 50}, "added_cations_1e14_per_cm2": {"Be": 3.63, "Ti": 3.63}, "method": "Learned potentials made this structure. NEP89 quenched the two films, and PET-MAD relaxed them, and then, with every mass set to 25 u, melted the middle of the stack at 5000 K, held it at 3200 K for 4.5 ps, cooled it to 1400 K in 9 ps and then to 100 K, and relaxed it. r²SCAN at 500 eV (PAW, Γ point, dipole correction) then relaxed it for up to 12 steps, towards 0.12 eV/Å. Atoms tagged 0 stayed where the potentials put them, and those tagged 2 moved as one body. The undoped stacks' and crystalline oxides' values were calculated beforehand in the DFT code, with the same PAW files. A threshold shift is the vacuum step of a blank, which is the same stack with a layer of HfO₂, less this stack's.", "check_against_measurements": "This method missed its check: for six elements, differences between mean shifts were 0.32 V off, where 0.25 was allowed and predicting no change gives 0.44. That supports a large change's direction, and not its size. The other quantities are unchecked. No measured shift was compared for Be. Measured with Ti alone, in other stacks: about +0.25 V for 1 nm of its oxide (Maeng et al., Applied Physics Letters 96, 082905, 2010).", "limits": "There is no silicon channel, gate metal or fixed charge, and the layer was put at the interface by hand. The potentials have no explicit long-range electrostatics. PET-MAD's energies favour large dipoles more than r²SCAN's do, so it probably exaggerates differences between layers. The slab's free faces can set its gap. The melt's height is fixed by an assumed volume for each oxide, which the added thickness mostly repeats.", "note": "This is one small glass. Its step scatters from glass to glass by 0.6 to 1.2 V, depending on the layer, so only the mean of many is a prediction. A state's shares are as the DFT code divides it among the atoms, and another division would give other shares.", "zero_of_the_shifts": "The blank only adds HfO₂ to HfO₂, which should shift nothing, yet its vacuum step lies 0.26 ± 0.05 V from that of the stack with no layer, for an unknown cause. So the zero of these shifts is unsure by about that much, and those from the blank were mostly more negative than the measured ones.", "threshold_shift_of_all_cells_V": {"mean": 0.081, "standard_error": 0.068, "cells": 128, "mean_from_the_stack_with_no_layer": 0.345}, "r2SCAN": {"vacuum_step_hafnia_less_silica_eV": -1.057, "slab_gap_eV": 2.973, "highest_filled_state_shares": {"O": 0.96, "Si": 0.0, "Hf": 0.04, "Ti": 0.0, "Be": 0.0}, "lowest_empty_state_shares": {"O": 0.2, "Si": 0.01, "Hf": 0.01, "Ti": 0.77, "Be": 0.0}, "threshold_shift_V": -0.62, "largest_force_left_eV_per_angstrom": 0.084, "dopants": {"Be": {"effective_coordination_number": 3.2, "oxygen_bond_angstrom": 1.568, "share_of_its_oxygens_on_Si": 0.31, "share_of_its_oxygens_on_Hf": 0.69}, "Ti": {"effective_coordination_number": 4.27, "oxygen_bond_angstrom": 1.87, "share_of_its_oxygens_on_Si": 0.33, "share_of_its_oxygens_on_Hf": 0.61}}, "Si_O_Si_bridges": 42, "oxygens_on_one_Si": 12, "O_O_bonds": 0}, "structure_from_the_learned_potentials": {"cell_angstrom": [10.5, 10.5, 28.0], "elements": "O O O O Si O O Si Si Si O O Si O O O O Si Si O O O O O Si Si O Si O O O O O Si Si Si O Si Si Si Si O O O O O O Si O O O O O O O O O O Si Si Si O O Si O O Si O O O Si O O O Hf O O Hf O O O Hf O O Hf O Hf Hf O O O O Hf Hf Hf O O O Hf Hf O O O O O O O Hf Hf Hf Hf O O Hf Hf O O O O Hf O O Hf Hf O Hf O Hf O O O Hf O O O O O O Hf O O O O O Ti Ti Be O Be O O O O O Ti O O Be O Ti O Be O O", "tags": "01001011111001110110111010011010100000000111001001101010000100000110111021211212122221222112111221122222221111111222111112112112121212122222121111111111111111111111", "positions_angstrom": [[6.782, 2.084, 7.288], [9.453, 8.319, 10.419], [2.41, 1.189, 8.085], [6.141, 0.869, 5.048], [0.966, 7.268, 13.961], [6.708, 7.78, 6.317], [6.384, 5.43, 11.792], [10.369, 1.895, 10.724], [10.353, 4.891, 9.558], [5.3, 8.974, 12.795], [1.729, 3.475, 11.917], [4.824, 8.987, 5.169], [7.979, 6.825, 6.735], [5.611, 10.346, 11.985], [4.911, 6.041, 9.628], [1.226, 5.381, 10.286], [10.348, 5.186, 7.97], [2.392, 0.444, 9.52], [8.523, 7.247, 9.636], [9.706, 1.882, 7.691], [1.257, 1.166, 10.389], [4.118, 9.06, 13.88], [9.059, 5.755, 10.061], [5.014, 4.557, 7.485], [5.134, 1.011, 10.964], [10.426, 5.354, 6.355], [1.465, 5.712, 5.903], [0.445, 3.366, 12.913], [2.113, 9.388, 9.139], [2.702, 5.34, 8.181], [10.169, 3.344, 9.995], [10.083, 3.88, 5.798], [10.202, 2.027, 12.337], [9.359, 0.531, 8.525], [7.016, 2.098, 5.675], [4.957, 0.007, 5.776], [5.346, 5.989, 5.227], [6.513, 0.741, 8.145], [1.21, 9.049, 7.809], [5.143, 7.518, 5.836], [9.977, 2.309, 6.144], [7.001, 7.404, 10.125], [9.002, 9.661, 12.706], [10.437, 6.288, 14.657], [9.336, 6.486, 5.859], [7.905, 10.429, 8.164], [3.714, 0.547, 10.389], [2.366, 6.455, 7.054], [0.948, 1.643, 5.809], [5.0, 7.749, 11.747], [6.097, 1.142, 9.659], [7.331, 5.355, 6.924], [0.489, 7.758, 12.492], [8.602, 1.874, 5.335], [3.515, 3.846, 9.896], [1.222, 7.476, 7.599], [6.362, 3.542, 5.275], [3.753, 7.246, 6.7], [2.174, 0.802, 6.489], [5.772, 6.666, 10.84], [5.979, 4.816, 6.205], [10.334, 9.829, 8.084], [5.356, 10.391, 7.374], [4.13, 4.898, 8.802], [1.809, 9.721, 6.461], [2.522, 6.692, 14.144], [2.456, 4.553, 10.967], [3.577, 0.885, 5.669], [9.261, 0.918, 10.084], [3.435, 5.423, 11.895], [9.508, 8.286, 12.042], [8.545, 7.534, 8.055], [7.655, 5.623, 21.125], [4.459, 7.113, 16.667], [2.403, 6.742, 21.422], [2.244, 6.836, 19.347], [9.047, 3.585, 15.617], [9.405, 1.491, 21.423], [7.106, 9.181, 17.961], [7.652, 8.149, 20.933], [1.221, 8.643, 14.817], [4.153, 4.158, 22.522], [4.145, 2.902, 20.939], [5.903, 8.115, 22.885], [2.402, 1.493, 21.423], [9.569, 0.211, 15.16], [5.905, 6.741, 21.417], [4.152, 9.408, 22.52], [2.406, 5.308, 22.952], [4.415, 4.578, 13.969], [10.076, 8.313, 17.023], [0.65, 8.149, 20.936], [6.284, 0.353, 17.526], [0.594, 10.049, 16.251], [5.613, 5.387, 17.352], [5.906, 5.307, 22.945], [0.651, 2.899, 20.941], [6.0, 1.485, 19.292], [4.311, 2.812, 18.75], [5.904, 1.491, 21.422], [9.404, 2.864, 22.893], [2.401, 8.115, 22.891], [5.903, 0.055, 22.948], [2.404, 0.057, 22.949], [4.153, 0.376, 21.13], [7.653, 2.899, 20.938], [5.707, 6.974, 19.052], [9.131, 6.722, 16.197], [0.384, 3.596, 16.161], [0.684, 1.619, 18.749], [3.937, 7.875, 18.545], [6.12, 4.03, 16.057], [6.191, 3.996, 18.809], [0.653, 9.404, 22.52], [7.654, 9.403, 22.518], [9.404, 0.054, 22.95], [7.064, 3.565, 13.422], [2.623, 1.629, 19.319], [4.41, 9.704, 17.83], [7.32, 2.704, 15.406], [7.45, 6.523, 17.307], [7.654, 0.374, 21.131], [0.197, 4.983, 19.034], [3.198, 8.357, 15.47], [9.402, 8.112, 22.888], [0.685, 8.148, 18.728], [7.705, 5.972, 14.546], [7.655, 4.157, 22.518], [1.195, 3.526, 18.127], [9.402, 5.306, 22.947], [3.887, 4.525, 17.923], [0.654, 4.156, 22.524], [0.525, 1.618, 16.734], [5.902, 2.866, 22.89], [8.508, 8.291, 15.026], [0.654, 0.372, 21.13], [0.655, 5.621, 21.131], [2.402, 2.866, 22.895], [9.405, 6.74, 21.418], [4.145, 8.151, 20.936], [0.723, 10.132, 18.373], [4.152, 5.625, 21.13], [7.584, 1.978, 17.346], [9.768, 6.797, 19.292], [5.391, 3.985, 12.653], [7.693, 2.901, 18.98], [3.614, 0.331, 17.044], [8.446, 7.102, 12.525], [7.633, 7.5, 13.933], [9.771, 4.5, 12.749], [4.5, 1.583, 17.14], [9.298, 1.616, 19.372], [2.632, 10.346, 15.987], [6.856, 0.634, 15.3], [8.131, 5.226, 12.978], [5.053, 2.4, 11.808], [6.616, 8.637, 13.65], [3.388, 5.599, 13.42], [8.981, 4.162, 18.897], [8.176, 9.953, 14.377], [2.207, 8.188, 17.339], [6.963, 7.694, 18.258], [0.091, 5.498, 17.087], [1.116, 3.368, 14.368]]}, "structure_after_r2SCAN": {"cell_angstrom": [10.5, 10.5, 28.0], "elements": "O O O O Si O O Si Si Si O O Si O O O O Si Si O O O O O Si Si O Si O O O O O Si Si Si O Si Si Si Si O O O O O O Si O O O O O O O O O O Si Si Si O O Si O O Si O O O Si O O O Hf O O Hf O O O Hf O O Hf O Hf Hf O O O O Hf Hf Hf O O O Hf Hf O O O O O O O Hf Hf Hf Hf O O Hf Hf O O O O Hf O O Hf Hf O Hf O Hf O O O Hf O O O O O O Hf O O O O O Ti Ti Be O Be O O O O O Ti O O Be O Ti O Be O O", "tags": "01001011111001110110111010011010100000000111001001101010000100000110111021211212122221222112111221122222221111111222111112112112121212122222121111111111111111111111", "positions_angstrom": [[6.782, 2.084, 7.288], [9.523, 8.29, 10.424], [2.41, 1.189, 8.085], [6.141, 0.869, 5.048], [1.116, 7.306, 13.988], [6.708, 7.78, 6.317], [6.437, 5.413, 11.818], [10.385, 1.89, 10.731], [10.379, 4.882, 9.56], [5.423, 8.964, 12.82], [1.76, 3.454, 11.912], [4.824, 8.987, 5.169], [7.979, 6.825, 6.735], [5.649, 10.331, 11.974], [4.931, 6.028, 9.648], [1.252, 5.371, 10.292], [10.348, 5.186, 7.97], [2.405, 0.439, 9.524], [8.561, 7.24, 9.642], [9.706, 1.882, 7.691], [1.269, 1.155, 10.394], [4.291, 9.053, 13.958], [9.087, 5.745, 10.061], [5.014, 4.557, 7.485], [5.156, 1.001, 10.97], [10.426, 5.354, 6.355], [1.465, 5.712, 5.903], [0.5, 3.346, 12.931], [2.124, 9.385, 9.132], [2.702, 5.34, 8.181], [10.19, 3.337, 9.997], [10.083, 3.88, 5.798], [10.228, 2.026, 12.347], [9.359, 0.531, 8.525], [7.016, 2.098, 5.675], [4.957, 0.007, 5.776], [5.346, 5.989, 5.227], [6.513, 0.741, 8.145], [1.21, 9.049, 7.809], [5.143, 7.518, 5.836], [9.977, 2.309, 6.144], [7.045, 7.39, 10.153], [9.153, 9.659, 12.712], [10.578, 6.334, 14.692], [9.336, 6.486, 5.859], [7.905, 10.429, 8.164], [3.73, 0.553, 10.391], [2.366, 6.455, 7.054], [0.948, 1.643, 5.809], [5.074, 7.726, 11.796], [6.106, 1.143, 9.658], [7.331, 5.355, 6.924], [0.62, 7.777, 12.513], [8.602, 1.874, 5.335], [3.525, 3.839, 9.889], [1.222, 7.476, 7.599], [6.362, 3.542, 5.275], [3.753, 7.246, 6.7], [2.174, 0.802, 6.489], [5.815, 6.641, 10.861], [5.979, 4.816, 6.205], [10.334, 9.829, 8.084], [5.356, 10.391, 7.374], [4.13, 4.898, 8.802], [1.809, 9.721, 6.461], [2.659, 6.703, 14.17], [2.485, 4.542, 10.979], [3.577, 0.885, 5.669], [9.272, 0.919, 10.086], [3.455, 5.405, 11.917], [9.628, 8.271, 12.05], [8.545, 7.534, 8.055], [7.868, 5.673, 21.201], [4.624, 7.099, 16.753], [2.616, 6.792, 21.497], [2.446, 6.894, 19.415], [9.19, 3.611, 15.664], [9.618, 1.54, 21.498], [7.298, 9.205, 18.045], [7.866, 8.199, 21.008], [1.396, 8.664, 14.859], [4.366, 4.208, 22.597], [4.358, 2.952, 21.014], [6.117, 8.165, 22.96], [2.616, 1.543, 21.499], [9.763, 0.2, 15.163], [6.118, 6.791, 21.492], [4.366, 9.457, 22.595], [2.619, 5.358, 23.027], [4.504, 4.589, 13.998], [10.27, 8.341, 17.07], [0.863, 8.198, 21.011], [6.487, 0.371, 17.596], [0.782, 10.076, 16.295], [5.802, 5.407, 17.433], [6.12, 5.356, 23.021], [0.865, 2.949, 21.016], [6.21, 1.497, 19.364], [4.522, 2.823, 18.827], [6.118, 1.541, 21.497], [9.617, 2.913, 22.969], [2.614, 8.165, 22.967], [6.117, 0.105, 23.024], [2.618, 0.107, 23.025], [4.366, 0.426, 21.205], [7.866, 2.949, 21.013], [5.907, 7.015, 19.134], [9.305, 6.769, 16.25], [0.531, 3.61, 16.194], [0.886, 1.652, 18.799], [4.138, 7.906, 18.608], [6.266, 4.047, 16.121], [6.405, 4.009, 18.868], [0.866, 9.454, 22.596], [7.867, 9.453, 22.594], [9.618, 0.104, 23.025], [7.149, 3.572, 13.478], [2.821, 1.676, 19.39], [4.612, 9.71, 17.821], [7.465, 2.722, 15.469], [7.634, 6.554, 17.372], [7.868, 0.424, 21.207], [0.414, 5.031, 19.082], [3.365, 8.353, 15.539], [9.616, 8.162, 22.963], [0.877, 8.201, 18.794], [7.816, 5.996, 14.584], [7.868, 4.207, 22.594], [1.366, 3.551, 18.163], [9.616, 5.356, 23.023], [4.084, 4.554, 18.055], [0.868, 4.205, 22.6], [0.67, 1.642, 16.782], [6.116, 2.916, 22.965], [8.64, 8.311, 15.068], [0.868, 0.422, 21.206], [0.869, 5.671, 21.207], [2.616, 2.916, 22.97], [9.619, 6.79, 21.494], [4.358, 8.201, 21.011], [0.926, 10.173, 18.423], [4.366, 5.675, 21.206], [7.762, 2.023, 17.405], [9.977, 6.838, 19.359], [5.483, 3.956, 12.703], [7.916, 2.934, 19.052], [3.833, 0.349, 17.05], [8.574, 7.1, 12.563], [7.786, 7.521, 13.964], [9.846, 4.503, 12.797], [4.7, 1.609, 17.201], [9.506, 1.647, 19.44], [2.817, 10.368, 16.027], [7.045, 0.646, 15.356], [8.206, 5.234, 13.024], [5.106, 2.392, 11.815], [6.776, 8.656, 13.628], [3.475, 5.594, 13.434], [9.197, 4.204, 18.979], [8.348, 9.972, 14.394], [2.389, 8.229, 17.401], [7.158, 7.714, 18.337], [0.249, 5.515, 17.128], [1.193, 3.335, 14.377]]}, "run_times": ["melt and quench of 2 cells with the learned potential PET-MAD, 64 runs (164 atoms): 2,217 to 6,527 s each on 4 vCPUs (AMD EPYC, Intel Xeon).", "r²SCAN relaxation, 128 runs (164 atoms): 104 to 839 s each on 16 vCPUs (AMD EPYC, Intel Xeon).", "HSE06 single point, 4 runs (164 atoms): 380 to 562 s each on 16 vCPUs (AMD EPYC)."]}